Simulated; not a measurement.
{"formula": "Ca2NF", "space_group": "Fd-3m", "property": "point defect", "of": {"defect": "O on F's site"}, "method": {"name": "r²SCAN supercell at one k-point, searched from several starting structures in PBEsol, relaxed in VASP, given its energies by single points in our DFT code, corrected for its size, and set against HSE06's band edges", "program": "VASP 6.6.1 for the supercells' structures, with our DFT code for their energies, our DFT code for the band edges and the permittivity, and pydefect 0.10.1 for the correction", "known_error": "Twenty-four acceptors' levels were 0.26 eV from measured ones on average, and mostly too deep, and localised holes were up to 0.8 eV too deep; formation energies were 0.5 eV off for Schottky and Frenkel pairs, nearly all in halides, and a like calculation of neutral oxygen vacancies was 0.8 eV off. All those tests but the oxygen vacancies' had VASP's energies for the supercells, and not our DFT code's. The cells weren't relaxed again in our DFT code, which would usually change the energies only slightly."}, "notes": ["Charges from +1 to −1 were calculated, in a supercell of 64 atoms whose images lie 9.9 Å apart. There, at one mean-value k-point, away from Γ, VASP relaxed eight defect structures with PBEsol, and then, with r²SCAN, the best at each charge that the defect held. A relaxation stops, often at its first step in the second functional, once it is predicted to gain under 4 meV more in the first or 8 meV in the second, and that gain is counted. One that runs out of steps may have up to 50 meV left. The size correction (after Kumagai and Oba) uses a static permittivity of 17.0.", "The remaining notes are on the crystal's structure and ground state.", "The gap in r²SCAN is typically 20 to 30% too narrow, by our tests."], "caution": "Some of these results are doubtful; see the notes after them.", "structure": {"origin_choice": 2, "cell": {"a": 9.93}, "sites": [["Ca", "32e", 0.2396, 0.2396, 0.2396], ["N", "16c", 0, 0, 0], ["F", "16d", 0.5, 0.5, 0.5]], "relaxed_in": "r²SCAN", "starting_structure": "a calculated one from the Open Quantum Materials Database"}, "values": {"host_band_gap_eV": 3.0, "stable_charges": [0, -1], "further_charges_may_be_stable": true, "transition_levels": [{"charges": "0/-1", "above_valence_band_eV": 0.86, "below_conduction_band_eV": 2.14, "kind": "hole localised at the defect"}], "formation_energy_with_fermi_level_at_valence_band_top_eV": {"0": 0.86, "-1": 1.72}, "formation_energy_with_fermi_level_in_mid_gap_eV": 0.22, "growth_for_these_energies": {"favours_the_defect": "most", "chemical_potentials_from_elements_at_0_K_eV": {"O": -5.54, "F": -6.21}, "in_equilibrium_with": ["N₂ gas at 1000 K and 1 bar", "solid Ca₃N₂ from the Materials Project", "solid CaO from the Materials Project"]}, "unpaired_electrons": {"0": 1, "-1": 0}}, "ground_state": {"method": "r²SCAN", "program": "our DFT code", "energy_above_hull_meV_per_atom": 0, "magnetic_order": "none"}, "notes_on_the_results": {"notes": ["Aligned by the mean electrostatic potential, HSE06's valence-band top lies 0.48 eV below r²SCAN's, and its conduction-band bottom 0.24 eV above r²SCAN's, whose gap is 2.27 eV with the supercell's settings. Unless it is said below, a deep level stays put while those edges move, so its depth changes by that edge's shift.", "The formation energies and levels are from single points in our DFT code with r²SCAN, at the same k-point, on the structures that VASP relaxed: the perfect cell's and the defect's at a charge of −1, and also as the trapped hole distorts it. The elements' energies are our DFT code's too, as the chemical potentials are. The structures, the spins, the orbitals that decide which states count and the relaxation that follows a capture are VASP's. So are r²SCAN's own gap and band edges above, and the energy by which the perfect crystal traps a carrier, which therefore compares only roughly with the energies here.", "At the level (0/−1) the hole is localised on a single N (one with 6 Ca neighbours). Its energy is taken from the orbital that it empties, in the distorted cell with that orbital filled, since r²SCAN would spread it out, and moves with the valence-band top from r²SCAN to HSE06. In our tests holes that spread this far over their neighbours came out 0.2 to 0.3 eV too deep in a cell of the usual size. It isn't known whether the defect can turn positive, since no starting structure put a second hole into the first one's distortion.", "At a charge of −1, it has 6 Ca at 2.48 Å, where F had 6 Ca at 2.59 Å. At a charge of 0 the defect has the localised hole. 54% of its orbital is on one N. The N's 6 bonds to Ca, of 2.36 to 2.49 Å, lengthen by 0.06 Å.", "The following capture's numbers are only for information, and aren't settled, since the carrier is loosely trapped, and in GaN such a one's emission came out 0.8 eV too low. At a charge of 0 the defect can capture an electron from the conduction-band bottom, which frees 2.14 eV. The atoms then move, by 1.2 amu^½ Å in mass-weighted distance, and give 0.65 eV to phonons, so the emission peaks at 1.49 eV. Of that relaxation, 0.35 eV is the correction for the cell's size, mostly for the ions' polarisation beyond it. The motion and its forces are only those within the cell. By the forces that set off that motion, the phonons' mean energy is 51 meV, and so the Huang–Rhys factor is 13. That makes the band 0.43 eV wide at half its height in the cold, and 0.49 eV at 300 K. The two states' parabolas cross 0.86 eV up, which is the classical barrier to capture without light. Any error in HSE06's gap passes into these energies.", "By this method a hole also traps itself in the perfect crystal, by 0.51 eV, so no more than the rest of its depth binds it to the defect.", "F₂, N₂ and O₂ are taken as no richer than at 1000 K and 1 bar, and all else is at 0 K. With the Fermi level less than 1.28 eV below the conduction-band bottom its energy is below zero, so it would form until it had pushed the Fermi level back.", "Only the nearest neighbours are listed, so longer bonds may be left out. HSE06 often makes so wide a gap too narrow, by a few tenths of an eV or, in the widest, by over 2 eV, so levels may lie further from one edge or both than is given, and one just inside the true gap may be missed. The edges' error also passes into the formation energies of charged states, and of those with a shallow or localised carrier.", "Another form of this crystal is 4 meV per atom lower, so this one may be unstable to a distortion that this supercell can't hold."]}, "run_times": {"this_property": ["Our DFT code, r²SCAN single point, 4 runs: from 9 s (16 atoms, 4×4×4 k-mesh) to 61 s (64 atoms, 1 k-point, charged cell) on 4 vCPUs, summing to 2.9 min.", "Our DFT code, HSE06 single point (16 atoms, 4×4×4 k-mesh): 20 s on 16 vCPUs (AMD EPYC).", "Our DFT code, r²SCAN single point with band energies, 2 runs (16 atoms, 4×4×4 k-mesh): 9 s (bands at 4 k-points) and 19 s (bands at 14 k-points) on 4 vCPUs.", "Our DFT code, r²SCAN DFPT Γ-point phonons, permittivity and Born charges with their ground state (16 atoms, 4×4×4 k-mesh, further k-points of its own for the field's response): 19 s on 16 vCPUs (AMD EPYC).", "pydefect, finite-size charge corrections, 13 runs: 2 to 3 s each on 4 vCPUs, summing to 31 s.", "Its runs, timed or not, include those on the perfect crystal, and any on an element, but not those behind its hull of competing phases."]}}